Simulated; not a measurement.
{"material": "Mg₀.₁₂₅Cd₀.₂₅Zn₀.₆₂₅O/ZnO on ZnO(0001)", "family": "junctions of wurtzite nitrides and oxides", "design": {"substrate": "ZnO", "face": "0001", "first": "Mg0.125Cd0.25Zn0.625O", "second": "ZnO"}, "junction": "Mg₀.₁₂₅Cd₀.₂₅Zn₀.₆₂₅O/ZnO on ZnO(0001)", "substrate": "ZnO", "face": "0001", "method": "VASP. Each layer is strained to the substrate's lattice and relaxed in r²SCAN+rVV10. Its band edges are HSE06's, plus the shift that spin–orbit coupling gives the valence edge in r²SCAN. A superlattice of the two, relaxed in r²SCAN, lines them up. An alloy's conduction edge is the centre of its lowest unfolded valley.", "check_against_measurements": {"summary": "Against ten measured wurtzite junctions, all with GaN or ZnO as one side, changes in the barrier for holes were worse than predicting none. That comes from ScAlN on GaN, which missed a second-hand value (Jin et al., 2020, as quoted by Lonergan et al., 2026) by 0.79 eV. Our DFT code gives the same barrier within 0.01, and the cause is unchecked. Scandium was left out of these rules after that was seen. The other nine missed by 0.07 on average, where their measured barriers average only 0.11 and none is over 0.25, so they miss the bar too. Of four barriers for electrons, two came out at about half the measured value, and one at over twice it. Larger barriers are unchecked, and the gaps weren't scored.", "properties": {"barrier for electrons": {"bar": "missed, with only four measured junctions against the six needed, which were 0.18 eV off on barriers that average 0.33", "least_change_taken_as_resolved": "0.35 eV"}, "barrier for holes": {"bar": "missed, with an error in a change of 0.25 eV, or 0.09 without one junction with scandium, where predicting no change has 0.17 and the bar is half of that", "least_change_taken_as_resolved": "0.35 eV"}}, "failed": {"barrier for holes, counting one junction with scandium, which was then left out of the family": "an error in a change of 0.25 eV, against a bar of 0.09 and 0.17 for predicting no change"}}, "limits": "The atoms are at rest and the interfaces abrupt. Each layer is taken as coherent and uniform, whether or not it could be grown so. This method's gaps are mostly too small, by up to about 0.3 eV in cubic III–V compounds, 0.5 in cubic II–VI ones and 0.9 in ZnO, so it can close a narrow gap that is really open. On this polar face the layers' polarisation gives them fields. The barriers are the steps at the interfaces, without those. An alloy's small cell can split its top valence bands without any strain, which lifts its valence edge. The small cell also mixes the valleys, so the conduction edge can lie 0.3 eV above the cell's lowest level, and is then uncertain by about 0.1. The line-up is the mean over two cuts of the alloy's cell, of which the first is shown.", "definition": "A barrier is the step in energy that a carrier meets in passing from the first layer into the second, as the mean of the superlattice's two interfaces. For electrons it is the second layer's conduction edge less the first's, and for holes the first layer's valence edge less the second's.", "barriers_eV": {"HSE06": {"electrons": 0.39, "holes": 0.039}, "HSE06 with spin–orbit coupling": {"electrons": 0.39, "holes": 0.029}}, "alignment_as_calculated": "of type I, with both carriers in the first layer, though its smaller barrier is near enough to zero for the method's error to change the type", "fields_along_0001_in_the_superlattices_layers_MV_per_cm": [-4.6, 3.7], "first_layer": {"material": "Mg0.125Cd0.25Zn0.625O", "cell": "one special quasirandom structure of 32 atoms", "unstrained_a_by_Vegards_law_A": 3.321, "mean_strain_in_plane_percent": -2.8, "strain_along_growth_axis_percent": 2.7, "mean_tensile_stress_in_plane_GPa": -5.0, "mean_bond_lengths_A": {"Cd–O": 2.154, "Mg–O": 1.955, "Zn–O": 1.969}, "band_gap_eV": {"HSE06": 2.062, "HSE06 with spin–orbit coupling": 2.053}, "HSE06_valleys_above_conduction_edge_eV": {"Γ": [0.0], "U": [4.55, 4.63, 4.65], "M": [5.01, 5.06, 5.05], "K": [6.04]}, "r2SCAN_splitting_of_top_two_valence_bands_by_strain_and_the_cells_low_symmetry_eV": 0.024, "structure_before_relaxing": {"cell_A": [[6.456, 0.0, 0.0], [-3.228, 5.591, 0.0], [0.0, 0.0, 10.918]], "symbols": ["Mg", "O", "Cd", "O", "Zn", "O", "Zn", "O", "Cd", "O", "Mg", "O", "Zn", "O", "Zn", "O", "Zn", "O", "Zn", "O", "Zn", "O", "Cd", "O", "Zn", "O", "Zn", "O", "Zn", "O", "Cd", "O"], "positions_A": [[0.0, 1.864, 1.365], [0.0, 1.864, 3.412], [1.614, 0.932, 4.094], [1.614, 0.932, 0.682], [0.0, 1.864, 6.824], [0.0, 1.864, 8.871], [1.614, 0.932, 9.554], [1.614, 0.932, 6.142], [-1.614, 4.659, 1.365], [-1.614, 4.659, 3.412], [0.0, 3.727, 4.094], [0.0, 3.727, 0.682], [-1.614, 4.659, 6.824], [-1.614, 4.659, 8.871], [0.0, 3.727, 9.554], [0.0, 3.727, 6.142], [3.228, 1.864, 1.365], [3.228, 1.864, 3.412], [4.842, 0.932, 4.094], [4.842, 0.932, 0.682], [3.228, 1.864, 6.824], [3.228, 1.864, 8.871], [4.842, 0.932, 9.554], [4.842, 0.932, 6.142], [1.614, 4.659, 1.365], [1.614, 4.659, 3.412], [3.228, 3.727, 4.094], [3.228, 3.727, 0.682], [1.614, 4.659, 6.824], [1.614, 4.659, 8.871], [3.228, 3.727, 9.554], [3.228, 3.727, 6.142]]}, "structure_after_relaxing": {"cell_A": [[6.456, 0.0, 0.0], [-3.228, 5.591, 0.0], [0.0, 0.0, 11.023]], "symbols": ["Mg", "O", "Cd", "O", "Zn", "O", "Zn", "O", "Cd", "O", "Mg", "O", "Zn", "O", "Zn", "O", "Zn", "O", "Zn", "O", "Zn", "O", "Cd", "O", "Zn", "O", "Zn", "O", "Zn", "O", "Cd", "O"], "positions_A": [[0.031, 1.905, 1.345], [-0.079, 1.984, 3.303], [1.565, 0.994, 4.294], [1.622, 1.086, 0.534], [-0.034, 1.868, 6.941], [0.057, 1.9, 8.889], [1.627, 0.941, 9.56], [1.598, 0.899, 6.426], [-1.545, 4.712, 1.438], [-1.616, 4.562, 3.581], [-0.005, 3.72, 4.191], [0.142, 3.688, 0.545], [-1.598, 4.591, 6.928], [-1.52, 4.69, 8.897], [0.025, 3.719, 9.595], [-0.012, 3.683, 6.147], [3.201, 1.851, 1.449], [3.308, 1.921, 3.4], [4.88, 0.969, 4.087], [4.852, 0.922, 0.912], [3.271, 1.844, 6.85], [3.174, 1.797, 8.775], [4.825, 0.87, 9.779], [4.87, 0.937, 6.087], [1.577, 4.643, 1.529], [1.587, 4.659, 3.507], [3.205, 3.722, 4.184], [3.116, 3.69, 0.835], [1.601, 4.655, 6.769], [1.5, 4.604, 8.696], [3.183, 3.724, 9.711], [3.238, 3.706, 6.166]]}}, "second_layer": {"material": "ZnO", "cell": "four atoms", "unstrained_a_by_Vegards_law_A": 3.228, "mean_strain_in_plane_percent": 0.0, "strain_along_growth_axis_percent": -0.02, "mean_tensile_stress_in_plane_GPa": -0.1, "mean_bond_lengths_A": {"Zn–O": 1.97}, "band_gap_eV": {"HSE06": 2.491, "HSE06 with spin–orbit coupling": 2.472}, "HSE06_valleys_above_conduction_edge_eV": {"Γ": [-0.0], "U": [4.82, 4.82, 4.82], "M": [5.35, 5.35, 5.35], "K": [6.86]}, "r2SCAN_splitting_of_top_two_valence_bands_eV": 0.036, "structure_before_relaxing": {"cell_A": [[3.228, 0.0, 0.0], [-1.614, 2.796, 0.0], [0.0, 0.0, 5.214]], "symbols": ["Zn", "O", "Zn", "O"], "positions_A": [[0.0, 1.864, 1.304], [0.0, 1.864, 3.259], [1.614, 0.932, 3.91], [1.614, 0.932, 0.652]]}, "structure_after_relaxing": {"cell_A": [[3.228, 0.0, 0.0], [-1.614, 2.796, 0.0], [0.0, 0.0, 5.213]], "symbols": ["Zn", "O", "Zn", "O"], "positions_A": [[0.0, 1.864, 1.293], [-0.0, 1.864, 3.268], [1.614, 0.932, 3.899], [1.614, 0.932, 0.662]]}}, "superlattice_before_relaxing": {"cell_A": [[6.456, 0.0, 0.0], [-3.228, 5.591, 0.0], [0.0, 0.0, 32.174]], "symbols": ["Mg", "O", "Cd", "O", "Zn", "O", "Zn", "O", "Cd", "O", "Mg", "O", "Zn", "O", "Zn", "O", "Zn", "O", "Zn", "O", "Zn", "O", "Cd", "O", "Zn", "O", "Zn", "O", "Zn", "O", "Cd", "O", "Mg", "O", "Cd", "O", "Cd", "O", "Mg", "O", "Zn", "O", "Zn", "O", "Zn", "O", "Zn", "O", "Zn", "O", "Zn", "O", "Zn", "O", "Zn", "O", "Zn", "O", "Zn", "O", "Zn", "O", "Zn", "O", "Zn", "O", "Zn", "O", "Zn", "O", "Zn", "O", "Zn", "O", "Zn", "O", "Zn", "O", "Zn", "O", "Zn", "O", "Zn", "O", "Zn", "O", "Zn", "O", "Zn", "O", "Zn", "O", "Zn", "O", "Zn", "O"], "positions_A": [[0.031, 1.905, 1.345], [-0.079, 1.984, 3.303], [1.565, 0.994, 4.294], [1.622, 1.086, 0.534], [-0.034, 1.868, 6.941], [0.057, 1.9, 8.889], [1.627, 0.941, 9.56], [1.598, 0.899, 6.426], [-1.545, 4.712, 1.438], [-1.616, 4.562, 3.581], [-0.005, 3.72, 4.191], [0.142, 3.688, 0.545], [-1.598, 4.591, 6.928], [-1.52, 4.69, 8.897], [0.025, 3.719, 9.595], [-0.012, 3.683, 6.147], [3.201, 1.851, 1.449], [3.308, 1.921, 3.4], [4.88, 0.969, 4.087], [4.852, 0.922, 0.912], [3.271, 1.844, 6.85], [3.174, 1.797, 8.775], [4.825, 0.87, 9.779], [4.87, 0.937, 6.087], [1.577, 4.643, 1.529], [1.587, 4.659, 3.507], [3.205, 3.722, 4.184], [3.116, 3.69, 0.835], [1.601, 4.655, 6.769], [1.5, 4.604, 8.696], [3.183, 3.724, 9.711], [3.238, 3.706, 6.166], [0.031, 1.905, 12.368], [-0.079, 1.984, 14.326], [1.565, 0.994, 15.318], [1.622, 1.086, 11.558], [-1.545, 4.712, 12.461], [-1.616, 4.562, 14.604], [-0.005, 3.72, 15.215], [0.142, 3.688, 11.569], [3.201, 1.851, 12.472], [3.308, 1.921, 14.423], [4.88, 0.969, 15.11], [4.852, 0.922, 11.935], [1.577, 4.643, 12.553], [1.587, 4.659, 14.53], [3.205, 3.722, 15.208], [3.116, 3.69, 11.858], [0.0, 1.864, 17.828], [-0.0, 1.864, 19.803], [1.614, 0.932, 20.435], [1.614, 0.932, 17.197], [0.0, 1.864, 23.041], [-0.0, 1.864, 25.016], [1.614, 0.932, 25.648], [1.614, 0.932, 22.41], [0.0, 1.864, 28.254], [-0.0, 1.864, 30.229], [1.614, 0.932, 30.86], [1.614, 0.932, 27.623], [-1.614, 4.659, 17.828], [-1.614, 4.659, 19.803], [-0.0, 3.727, 20.435], [0.0, 3.727, 17.197], [-1.614, 4.659, 23.041], [-1.614, 4.659, 25.016], [-0.0, 3.727, 25.648], [0.0, 3.727, 22.41], [-1.614, 4.659, 28.254], [-1.614, 4.659, 30.229], [-0.0, 3.727, 30.86], [0.0, 3.727, 27.623], [3.228, 1.864, 17.828], [3.228, 1.864, 19.803], [4.842, 0.932, 20.435], [4.842, 0.932, 17.197], [3.228, 1.864, 23.041], [3.228, 1.864, 25.016], [4.842, 0.932, 25.648], [4.842, 0.932, 22.41], [3.228, 1.864, 28.254], [3.228, 1.864, 30.229], [4.842, 0.932, 30.86], [4.842, 0.932, 27.623], [1.614, 4.659, 17.828], [1.614, 4.659, 19.803], [3.228, 3.727, 20.435], [3.228, 3.727, 17.197], [1.614, 4.659, 23.041], [1.614, 4.659, 25.016], [3.228, 3.727, 25.648], [3.228, 3.727, 22.41], [1.614, 4.659, 28.254], [1.614, 4.659, 30.229], [3.228, 3.727, 30.86], [3.228, 3.727, 27.623]]}, "superlattice_after_relaxing": {"cell_A": [[6.456, 0.0, 0.0], [-3.228, 5.591, 0.0], [0.0, 0.0, 32.174]], "symbols": ["Mg", "O", "Cd", "O", "Zn", "O", "Zn", "O", "Cd", "O", "Mg", "O", "Zn", "O", "Zn", "O", "Zn", "O", "Zn", "O", "Zn", "O", "Cd", "O", "Zn", "O", "Zn", "O", "Zn", "O", "Cd", "O", "Mg", "O", "Cd", "O", "Cd", "O", "Mg", "O", "Zn", "O", "Zn", "O", "Zn", "O", "Zn", "O", "Zn", "O", "Zn", "O", "Zn", "O", "Zn", "O", "Zn", "O", "Zn", "O", "Zn", "O", "Zn", "O", "Zn", "O", "Zn", "O", "Zn", "O", "Zn", "O", "Zn", "O", "Zn", "O", "Zn", "O", "Zn", "O", "Zn", "O", "Zn", "O", "Zn", "O", "Zn", "O", "Zn", "O", "Zn", "O", "Zn", "O", "Zn", "O"], "positions_A": [[-0.03, 1.888, 1.373], [-0.124, 1.957, 3.323], [1.576, 1.006, 4.24], [1.586, 1.08, 0.695], [-0.042, 1.85, 6.899], [0.047, 1.883, 8.862], [1.608, 0.919, 9.527], [1.592, 0.89, 6.39], [-1.638, 4.673, 1.473], [-1.637, 4.552, 3.622], [-0.013, 3.706, 4.156], [0.092, 3.682, 0.681], [-1.602, 4.584, 6.881], [-1.527, 4.673, 8.868], [0.009, 3.698, 9.565], [-0.016, 3.667, 6.12], [3.226, 1.879, 1.38], [3.316, 1.935, 3.351], [4.842, 0.943, 4.083], [4.836, 0.934, 0.746], [3.257, 1.83, 6.835], [3.16, 1.778, 8.768], [4.819, 0.854, 9.749], [4.85, 0.917, 6.087], [1.586, 4.676, 1.445], [1.574, 4.649, 3.457], [3.175, 3.714, 4.174], [3.082, 3.689, 0.669], [1.588, 4.637, 6.747], [1.487, 4.585, 8.682], [3.177, 3.711, 9.677], [3.224, 3.69, 6.164], [0.037, 1.893, 12.345], [-0.065, 1.973, 14.309], [1.589, 0.984, 15.274], [1.617, 1.071, 11.542], [-1.544, 4.697, 12.434], [-1.599, 4.546, 14.593], [0.014, 3.708, 15.184], [0.139, 3.67, 11.551], [3.204, 1.841, 12.424], [3.322, 1.914, 14.386], [4.885, 0.954, 15.063], [4.86, 0.916, 11.917], [1.573, 4.635, 12.51], [1.589, 4.649, 14.497], [3.206, 3.713, 15.153], [3.117, 3.684, 11.836], [-0.015, 1.863, 17.878], [0.005, 1.865, 19.833], [1.642, 0.923, 20.413], [1.643, 0.912, 17.425], [0.026, 1.873, 23.059], [0.011, 1.889, 25.027], [1.619, 0.956, 25.687], [1.633, 0.942, 22.391], [-0.008, 1.889, 28.301], [-0.024, 1.881, 30.267], [1.607, 0.972, 30.913], [1.609, 0.955, 27.655], [-1.59, 4.587, 17.85], [-1.593, 4.631, 19.816], [0.034, 3.732, 20.464], [0.033, 3.696, 17.142], [-1.596, 4.676, 23.058], [-1.608, 4.686, 25.026], [-0.002, 3.751, 25.687], [0.024, 3.742, 22.427], [-1.618, 4.688, 28.324], [-1.626, 4.685, 30.296], [0.008, 3.751, 30.906], [-0.012, 3.753, 27.654], [3.307, 1.86, 17.854], [3.273, 1.867, 19.817], [4.864, 0.915, 20.478], [4.881, 0.93, 17.076], [3.238, 1.875, 23.061], [3.23, 1.889, 25.029], [4.848, 0.964, 25.674], [4.859, 0.937, 22.437], [3.228, 1.888, 28.292], [3.228, 1.879, 30.255], [4.824, 0.943, 30.938], [4.839, 0.963, 27.638], [1.636, 4.663, 17.792], [1.635, 4.662, 19.767], [3.237, 3.73, 20.461], [3.24, 3.702, 17.14], [1.633, 4.669, 23.094], [1.62, 4.681, 25.055], [3.241, 3.751, 25.687], [3.24, 3.742, 22.424], [1.609, 4.691, 28.278], [1.6, 4.694, 30.238], [3.194, 3.745, 30.895], [3.231, 3.755, 27.654]]}, "run_times": ["r²SCAN+rVV10 relaxation of a strained layer in VASP, 2 runs (4 to 32 atoms): 170 to 2,093 s each on 16 vCPUs (Intel Xeon).", "r²SCAN and HSE06 levels of a strained layer in VASP, 2 runs (4 to 32 atoms): 267 to 3,402 s each on 16 vCPUs (AMD EPYC, Intel Xeon).", "r²SCAN levels of a strained layer, without and with spin–orbit coupling, in VASP, 2 runs (4 to 32 atoms): 101 to 836 s each on 16 vCPUs (AMD EPYC, Intel Xeon).", "r²SCAN relaxation of the superlattice in VASP, 2 runs (96 atoms): 2,529 to 3,368 s each on 60 vCPUs (AMD EPYC, Intel Xeon)."]}